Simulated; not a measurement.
{"formula": "Ba3Ce2UN6", "space_group": "C2/m", "property": "band gap", "method": {"name": "HSE06, without phonons or spin–orbit coupling", "program": "dft", "known_error": "In our tests HSE06 left no gap in two magnets that are measured to have one of about 1 eV or more."}, "notes": ["The calculation keeps the crystal's symmetry, so it could miss a gap that needs orbitals or charges to order, or atoms to pair.", "The remaining notes are on the crystal's structure and ground state.", "r²SCAN leaves the 4f electron of trivalent Ce at the Fermi level, which can make an insulator a metal. A partly filled 4f shell has several states in r²SCAN, and a calculation can end in one that is up to 0.1 eV per atom above the lowest.", "A partly filled 5f shell has several states in r²SCAN, and a calculation can end in one that is up to 0.1 eV per atom above the lowest, with another gap and another ranking of the magnetic orders. In our tests, r²SCAN's volumes for metals with moments on uranium ran from 4% too small to 7% too large. In our tests against measurement, r²SCAN bound U₂N₃ too strongly, by 0.12 to 0.15 eV per atom, though it had UN's formation energy right.", "DFT can miss strong correlation in the 5f bands of uranium, so the real states at the Fermi level may be quite different.", "r²SCAN can give a metal moments that are too large, or that the real one lacks, and can choose the wrong order."], "caution": "The crystal's structure or ground state is in some doubt; see the notes after the results.", "values": {"band_gap_eV": 0.0, "sizes_of_the_largest_moments_within_atomic_spheres_μB": {"U": 0.9}}, "structure": {"cell": {"a": 6.305, "b": 10.909, "c": 6.695, "beta": 108.24}, "sites": [["Ba", "2a", 0, 0, 0], ["Ba", "4g", 0, 0.3316, 0], ["Ce", "4h", 0, 0.1666, 0.5], ["U", "2d", 0, 0.5, 0.5], ["N", "4i", 0.2478, 0, 0.6849], ["N", "8j", 0.2167, 0.3436, 0.6805]], "relaxed_in": "r²SCAN", "starting_structure": "a calculated one from the Alexandria database"}, "ground_state": {"method": "r²SCAN", "program": "dft", "energy_above_hull_meV_per_atom": 0, "band_gap_eV": 0.0, "band_gap_with_spin_orbit_eV": 0.0, "magnetic_order": "ferromagnetic", "kind_of_order_is_decided_in_this_method": false}, "notes_on_the_results": {"notes": ["Neither spin has a gap at the Fermi level in HSE06.", "The remaining notes are on the crystal's structure and ground state.", "The ground state's moments on uranium are the spins alone, without the orbital moments that spin–orbit coupling brings. The real moments on uranium, and their order, may be quite different, and in many such metals they vanish.", "The magnetic order is undecided, since the lowest states are too close to rank with confidence."]}, "run_times": {"this_property": ["HSE06 single point with band energies, 2 runs (12 atoms, 84 k-points, bands at 11 k-points, spin-polarised): 19 to 21 min each on 16 vCPUs (Intel Xeon).", "PBEsol+U single point, 3 runs (12 atoms, 18 k-points, spin-polarised): 9 to 33 s each on 4 vCPUs, summing to 59 s.", "PBEsol+U search for the lowest filling of the orbitals (12 atoms, 18 k-points, spin-polarised, light settings): 81 s on 4 vCPUs (Intel Xeon).", "Together these used 11 vCPU-hours."]}}